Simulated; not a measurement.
{"formula": "KNi2Se2", "space_group": "I4/mmm", "property": "relaxed structure and formation energy", "method": {"name": "r²SCAN", "program": "dft", "known_error": "On magnetic metals in our tests, it missed measured formation enthalpies by 0.08 eV per atom and volumes by 2% on average. Its competing phases and elements may have used any of our builds. Put on one zero, their energies agreed within 0.13 meV per atom in nine of ten, but about one magnetic run in fifty ended in another state."}, "notes": ["A learned potential took the relaxation's first steps, and DFT finished it. No distortion of lower symmetry was looked for, except any that an order of spins or orbitals brings, so the crystal may be unstable against one.", "The hull is built from a list of measured and predicted phases of these elements, in the same method. Most of those were relaxed by a learned potential and then loosely by DFT, which in a few left the potential's cell as it was.", "In our tests the cohesive energies of 22 transition metals missed by 0.4 eV per atom on average, and a compound carries its elements' errors in proportion.", "The states at the Fermi level are averaged over about 0.1 eV.", "The formation energy is relative to bcc K, ferromagnetic fcc Ni and trigonal Se.", "Our list of phases has no other structure of this formula, so none was compared.", "r²SCAN can give a metal moments that are too large, or that the real one lacks, and can choose the wrong order."], "values": {"formation_energy_eV_per_atom": -0.632, "energy_above_hull_meV_per_atom": 39, "cohesive_energy_eV_per_atom": 3.67, "band_gap_eV": 0.0, "states_at_fermi_level_per_eV_per_atom": 0.55, "unenhanced_sommerfeld_coefficient_mJ_per_K2_per_mol_of_atoms": 1.29, "density_g_per_cm3": 5.18, "volume_Å3_per_atom": 20.17, "magnetic_order": "ferromagnetic", "kind_of_order_is_decided_in_this_method": true, "net_moment_μB_per_formula_unit": 2.37, "dimensions_of_bonding": 3, "is_polar": false, "nearest_neighbours_Å": {"Ni–Se": 2.39, "K–Se": 3.37}, "neighbours": {"K": "8 Se at 3.37 Å [KSe₈ cube]", "Ni": "4 Se at 2.39 Å and 4 Ni at 2.70 Å [NiSe₄ tetrahedron]", "Se": "4 Ni at 2.39 Å and 4 K at 3.37 Å"}, "shortest_distances_of_other_pairs_Å": {"K–K": 3.82, "K–Ni": 3.95}, "lowest_mixture_of_other_formulas": [{"formula": "K2Ni3Se4", "space_group": "Fddd", "share_of_atoms": 0.9, "formation_energy_eV_per_atom": -0.746, "structure_is_from": "the Materials Project"}, {"formula": "Ni", "share_of_atoms": 0.1}], "energy_above_that_mixture_meV_per_atom": 39}, "measured": ["Measured at 300 K: a = 3.909 Å and c = 13.412 Å (Neilson and McQueen, Journal of the American Chemical Society, 2012; COD 4117903). The relaxed volume is 1.6% smaller. In the measured cell, the relaxed fractional coordinates put every atom within 0.01 Å of its measured place.", "Measurements find no magnetic order, down to 1.8 K, from the magnetic susceptibility, on a powder (Neilson et al., arXiv:1208.3299, 2012).", "The measured Debye temperature is 211 K, from the low-temperature heat capacity, on a powder (Neilson et al., arXiv:1208.3299, 2012).", "The measured superconducting critical temperature is 0.8 K, by heat capacity, on a powder (Neilson et al., arXiv:1208.3299, 2012).", "The measured Sommerfeld coefficient is 44 mJ/K² per mole of formula units, with a mass enhanced only at low temperatures, from 2 to 10 K, by heat capacity, on a powder (Neilson et al., arXiv:1208.3299, 2012).", "Measured: Sommerfeld coefficient 8.8 mJ/(K² mol of atoms) (with a mass enhanced only at low temperatures, from 2 to 10 K, by heat capacity, on a powder).", "Measured: band gap 0 eV (metallic, no gap).", "Measured: volume 20.49 Å³/atom (diffraction).", "Measured: volume 20.49 Å³/atom (300 K, diffraction)."], "structure": {"cell": {"a": 3.818, "c": 13.838}, "sites": [["K", "2a", 0, 0, 0], ["Ni", "4d", 0, 0.5, 0.25], ["Se", "4e", 0, 0, 0.3542]], "relaxed_in": "r²SCAN", "before_relaxation": {"source": "a measured one from the Crystallography Open Database", "space_group": "I4/mmm", "cell": {"a": 3.909, "c": 13.412}, "sites": [["K", "2a", 0, 0, 0], ["Ni", "4d", 0, 0.5, 0.25], ["Se", "4e", 0, 0, 0.3543]]}}, "notes_on_the_results": {"notes": ["Through its 4 Se, Ni shares edges with 4 Ni, and corners with 4 Ni (Ni–Se–Ni 106°). That count leaves out K.", "The relaxed crystal is itself among the listed phases, one from the Materials Project, and the Materials Project or the COD lists a sample in its space group."]}, "run_times": {"relaxation_and_ground_state": ["r²SCAN single point, 10 runs: from 6 s (5 atoms, 400 k-points, light settings) to 19 s (10 atoms, 200 k-points, spin-polarised, light settings) on 4 vCPUs (AMD EPYC), summing to 2.1 min.", "r²SCAN single point, 4 runs (spin-polarised): from 10 s (10 atoms, 486 k-points) to 18 s (20 atoms, 128 k-points, light settings) on 16 vCPUs (AMD EPYC), summing to 54 s.", "r²SCAN relaxation (5 atoms, 400 k-points, spin-polarised, 6 steps): 21 s on 4 vCPUs (AMD EPYC).", "r²SCAN relaxation (10 atoms, 200 k-points, spin-polarised, 7 steps): 19 s on 16 vCPUs (AMD EPYC).", "r²SCAN single point (5 atoms, 400 k-points, spin-polarised, light settings): 3.1 min on 4 vCPUs (AMD EPYC).", "r²SCAN single point with band energies (5 atoms, 972 k-points, bands at 210 k-points, spin-polarised): 15 s on 16 vCPUs (AMD EPYC).", "Together these used 46 vCPU-minutes."]}}